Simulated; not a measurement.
{"formula": "BiHg4S2Cl5", "space_group": "P2_1", "property": "Bader charges", "method": {"name": "r²SCAN+rVV10, with Bader's analysis of the density", "program": "our DFT code", "known_error": "In our tests on over 100 crystals, our DFT code's and VASP's mean charges of an element differed by 0.01 e in the median, and by about 0.3 e at most, in perchlorates, where our DFT code's match a calculation with all the electrons."}, "notes": ["Sites are numbered by element in the order of the structure's list, and are given only where an element's atoms differ by 0.05 e or more.", "A Bader charge is not an oxidation state: in a salt it's usually smaller, and in an alloy it also counts how the atoms share the space.", "Our own script averages the atoms' charges, and gives any maximum of the density on a bond between two like atoms of a non-metal or metalloid to those atoms.", "The values leave out spin–orbit coupling.", "The remaining notes are on the crystal's structure and ground state.", "Without spin–orbit coupling, the gap in r²SCAN+rVV10 of a compound of Pb, Bi or Po can be far wider than the real one, as it is in PbTe and Bi₂Te₃.", "With spin–orbit coupling a gap in r²SCAN+rVV10 is usually too narrow, so it needn't be nearer the real one than the gap without."], "caution": "The crystal's structure or ground state is in some doubt; see the notes after the results.", "structure": {"cell": {"a": 7.999, "b": 10.413, "c": 8.72, "beta": 112.01}, "sites": [["Bi", "2a", 0.0024, 0, 0.0097], ["Hg", "2a", -0.0009, 0.2462, 0.5245], ["Hg", "2a", 0.3118, 0.0002, 0.5176], ["Hg", "2a", 0.4259, 0.748, 0.8246], ["Hg", "2a", 0.4497, 0.2402, 0.8572], ["S", "2a", 0.3107, 0.7686, 0.518], ["S", "2a", 0.3044, 0.2293, 0.5517], ["Cl", "2a", 0.0225, 0.2504, 0.9244], ["Cl", "2a", 0.0913, 0.9557, 0.7512], ["Cl", "2a", 0.1068, 0.5256, 0.7269], ["Cl", "2a", 0.3416, 0.4968, 0.1911], ["Cl", "2a", 0.3646, -0.0004, 0.2046]], "relaxed_in": "r²SCAN+rVV10", "starting_structure": "a calculated one from the Materials Project"}, "values": {"mean_charges_e": {"Bi": 1.76, "Hg": 0.56, "S": -0.4, "Cl": -0.64}, "charges_of_unlike_sites_e": {"Hg1": 0.66, "Hg2": 0.68, "Hg3": 0.47, "Hg4": 0.44}, "mean_basin_volumes_Å3": {"Bi": 20.3, "Hg": 26.0, "S": 26.4, "Cl": 31.3}}, "ground_state": {"method": "r²SCAN+rVV10", "program": "our DFT code", "energy_above_hull_meV_per_atom": 0, "magnetic_order": "none"}, "notes_on_the_results": {"notes": ["The remaining notes are on the crystal's structure and ground state.", "The ground state's band edges weren't searched for again with spin–orbit coupling, so its gap with that may be too wide."]}, "run_times": {"this_property": ["Our DFT code, r²SCAN+rVV10 single point with Bader charges (24 atoms, 60 k-points): 33 s on 16 vCPUs (AMD EPYC)."]}}